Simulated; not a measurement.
{"formula": "AgInSe2", "space_group": "I-42d", "property": "relaxed structure and ground state", "method": {"name": "LAK", "program": "VASP 6.6.1", "in_general": "The crystal is relaxed with density functional theory in VASP, a plane-wave PAW code, using LAK, a meta-GGA functional, with spin. DFT starts from a learned potential's guess (PET-MAD or PET-OMat) where that lies near the starting structure, and from the starting structure too where the guess goes far. A few collinear magnetic orders are tried wherever a moment survives, and the relaxation keeps the starting symmetry unless such an order lowers it. All this is at 0 K, for perfectly ordered crystals, without zero-point energy, spin–orbit coupling, a Hubbard U or long-range dispersion forces. VASP gives the energies, forces and stresses, and our own optimiser moves the atoms and the cell, with the stress corrected for the finite cutoff."}, "structure": {"cell": {"a": 6.289, "c": 12.054}, "sites": [["Ag", "4a", 0, 0, 0], ["In", "4b", 0, 0, 0.5], ["Se", "8d", 0.263, 0.25, 0.125]], "relaxed_in": "LAK", "starting_structure": "a measured one from the Crystallography Open Database", "before_relaxation": {"space_group": "I-42d", "cell": {"a": 6.104, "c": 11.712}, "sites": [["Ag", "4a", 0, 0, 0], ["In", "4b", 0, 0, 0.5], ["Se", "8d", 0.2585, 0.25, 0.125]]}}, "values": {"volume_Å3_per_atom": 29.8, "density_g_per_cm3": 5.3, "formation_energy_eV_per_atom": -0.624, "band_gap_eV": 0.7, "least_direct_gap_eV": 0.7, "magnetic_order": "none"}, "measured": ["Measured at an unlisted temperature: a = 6.104 Å and c = 11.712 Å (Japanese Journal of Applied Physics 19, 85, 1980; COD 1509409). The relaxed volume is 9.2% larger. In the measured cell, the relaxed fractional coordinates put every atom within 0.03 Å of its measured place."], "notes_on_the_results": {"notes": ["Relaxed AgInSe₂: space group I-42d, 8 atoms in the primitive cell, 29.80 Å³ per atom, 5.30 g/cm³", "Neighbours: Ag has 4 Se at 2.73 Å [AgSe₄ tetrahedron]. In has 4 Se at 2.64 Å [InSe₄ tetrahedron]. Se has 2 In at 2.64 Å and 2 Ag at 2.73 Å.", "Formation energy: −0.624 eV per atom, from fcc Ag (space group Fm-3m), tetragonal In (space group I4/mmm) and trigonal Se (space group P3_121).", "Magnetism: no moments survive from a start with parallel spins.", "Band gap (LAK): 0.70 eV, direct, at Γ."]}, "run_times": {"this_calculation": ["VASP, LAK single point, 3 runs (8 atoms): from 88 s (3×3×3 k-mesh, spin-polarised, light settings) to 2.5 min (128 k-points) on 4 vCPUs (AMD EPYC), summing to 6.1 min.", "The learned potential PET-OMat, finite-difference Hessian to precondition DFT's relaxation (8 atoms): 9 s on 4 vCPUs (AMD EPYC).", "VASP, LAK relaxation (8 atoms, 75 k-points, 4 steps): 4.9 min on 4 vCPUs (AMD EPYC).", "VASP, LAK single point with band energies (8 atoms, 5×5×5 k-mesh, bands at 64 k-points): 7.6 min on 4 vCPUs (AMD EPYC).", "Together these used 75 vCPU-minutes."]}}